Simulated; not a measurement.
{"formula": "ZnAl2O4", "space_group": "Fd-3m", "property": "the elastic constants, and the bulk, shear and Young's moduli", "method": {"name": "small strains, starting from the crystal as relaxed in LAK", "program": "VASP 6.6.1", "run_in": "LAK", "as_run": ["VASP strained the relaxed crystal, in LAK."], "in_general": "The cell is strained slightly along each independent direction, its atoms are relaxed, and the elastic constants are read from the stresses, in the ground state's own method and magnetic order. The moduli are Hill's means for a dense polycrystal at 0 K. They say how a perfect crystal gives at first, and nothing of when it yields or breaks. Our DFT code, VASP or ABINIT gives the forces and stresses, and our own scripts fit the constants to them. Outside our DFT code they also relax the atoms, and they correct VASP's stress for its cutoff."}, "notes": ["VASP strained the relaxed crystal, in LAK."], "values": {"bulk_modulus_in_GPa": 210, "shear_modulus_in_GPa": 111, "Young's_modulus_in_GPa": 283}, "structure": {"origin_choice": 2, "cell": {"a": 8.125}, "sites": [["Zn", "8a", 0.125, 0.125, 0.125], ["Al", "16d", 0.5, 0.5, 0.5], ["O", "32e", 0.2646, 0.2646, 0.2646]], "relaxed_in": "LAK", "starting_structure": "a measured one from the Crystallography Open Database"}, "notes_on_the_results": {"notes": ["Elastic constants in GPa (atoms relaxed under strains of about 1%): C₁₁ = 305, C₁₂ = 163, C₄₄ = 149.", "A polycrystal, by Hill's mean: bulk modulus 210 GPa, shear modulus 111 GPa, Young's modulus 283 GPa, Poisson's ratio 0.28."]}, "run_times": {"this_calculation": ["The learned potential PET-OMat, finite-difference Hessian to precondition DFT's relaxation, 3 runs (14 atoms): 9 s each on 4 vCPUs (Intel Xeon), summing to 27 s.", "VASP, LAK relaxation in a fixed cell for the elastic constants, 2 runs (14 atoms, 5×5×5 k-mesh, 4 steps): 3.9 to 4.5 min each on 16 vCPUs (AMD EPYC).", "VASP, LAK relaxation in a fixed cell for the elastic constants (14 atoms, 5×5×5 k-mesh, 2 steps): 2.0 min on 4 vCPUs (Intel Xeon).", "Together these used 2.4 vCPU-hours."]}}